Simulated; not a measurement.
{"formula": "ZrNi5", "space_group": "P6/mmm", "property": "magnetocrystalline anisotropy and orbital moments", "method": {"name": "r²SCAN with spin–orbit coupling, in the projected form, by second variation, summed by tetrahedra, without the spins' canting", "program": "dft", "known_error": "On 20 ferromagnetic metals in our tests, given their measured structures and orders, it had the measured easy direction for 16 and the anisotropy constant within a factor of two for 10, but another order can reverse its sign. r²SCAN has no unique form for spins that can tilt. On 60 random magnets with small cells, in the DFT code but with smearing, older PAW data and coarser k-meshes, the spin–orbit part in its multicollinear form, which we trust less, differed from the projected form's by a median of 21%, and had the other sign for 6."}, "notes": ["The anisotropy field is 2K/M, the magnetic hardness is √(K/μ₀M²), and the bound on the energy product is for a coercivity as large as that field.", "The anisotropy is for 0 K, and includes the dipolar energy. We haven't tested the orbital moments against measurements.", "An element's sites are numbered as they come in the structure."], "caution": "The crystal's structure or ground state is in some doubt; see the notes after the results.", "values": {"anisotropy_constant_MJ_per_m3": 0.12, "anisotropy_energy_meV_per_magnetic_atom": 0.011, "easy_axis": "c", "direction_is_clear_of_the_k_point_error": true, "anisotropy_field_T": 1.2, "magnetic_hardness_parameter": 1.52, "bound_on_the_energy_product_kJ_per_m3": 13, "spin_magnetisation_T": 0.25, "orbital_moments_μB": {"spins along c": {"Zr": -0.004, "Ni1": 0.012, "Ni2": 0.032}, "spins along a": {"Zr": -0.005, "Ni1": 0.016, "Ni2": 0.03}}}, "structure": {"cell": {"a": 4.704, "c": 3.911}, "sites": [["Zr", "1a", 0, 0, 0], ["Ni", "2c", "1/3", "2/3", 0], ["Ni", "3g", 0.5, 0, 0.5]], "relaxed_in": "r²SCAN", "starting_structure": "a calculated one from the Alexandria database"}, "ground_state": {"method": "r²SCAN", "program": "dft", "energy_above_hull_meV_per_atom": 30, "magnetic_order": "ferromagnetic"}, "notes_on_the_results": {"notes": ["Spin–orbit coupling is added to the collinear state by second variation. In r²SCAN the spin moments within atomic spheres are Zr −0.07, Ni1 0.29, Ni2 0.45 μB.", "The easy axis is c. Spins at right angles to it, along a, cost 0.0110 meV per magnetic atom more, so K = 0.117 MJ/m³, to within about 0.028 from the k-points and how they are summed.", "In meV per magnetic atom, the energy along a less that along c is made of +0.0141 from spin–orbit coupling in second variation with smearing, −0.0034 from removing the smearing and +0.0003 from the dipolar fields between the atoms (without a sample's shape). Half the change in each element's spin–orbit energy is Zr −0.0026, Ni +0.0170. That splits what two elements cause together equally between them, and would add up to the first part if second order were exact.", "Orbital moments are means over a site's atoms, projected on orthogonalised (Löwdin) atomic orbitals, in second variation, and positive where parallel to the atom's spin.", "The dipolar part is summed over the spin density of the run without spin–orbit coupling. It leaves out each atom's field on itself, taking an atom to be all the points that lie nearest to it.", "In its projected form, r²SCAN sees the spin density only along the direction that is being tested, so a tilt of the spins away from that direction has no exchange field. Symmetry lets the spins cant when they lie along some of these directions. The projected form leaves out the energy of that canting, which can exceed the whole anisotropy, and reverse its sign.", "The finest k-mesh has 17,280 points. The directions' energies are summed on it by tetrahedra, which have no smearing but converge more slowly with the k-mesh. The density, the spin and orbital moments and the elements' shares have a Gaussian smearing of 0.1 eV. The PAW data and the cutoff, of 528 eV, are the defaults of the DFT code.", "The remaining notes are on the crystal's structure and ground state.", "The crystal lies 30 meV per atom above another structure of this formula, one from the Materials Project in space group F-43m.", "DFT often gives a metal weak moments that the real one lacks, so this one's may not be real."]}, "run_times": {"this_property": ["r²SCAN single point (6 atoms, 640 k-points, spin-polarised): 16 s on 4 vCPUs (Intel Xeon).", "NumPy and SciPy, dipolar sum over the spin density: 12 s on 4 vCPUs (Intel Xeon).", "r²SCAN single point with force-theorem magnetic anisotropy, continued from the converged state, 2 runs (6 atoms, 640 k-points, spin-polarised): 2.7 min (5,120-point k-mesh for the non-self-consistent bands) and 4.2 min (17,280-point k-mesh for the non-self-consistent bands) on 4 vCPUs (Intel Xeon).", "Together these used 30 vCPU-minutes."]}}